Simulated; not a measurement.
{"series": "Capture at the levels of Li_Ga–S_N in wurtzite GaN", "what_changes": "the charge", "about": "These values are gathered from the members' own records, and the series may have further members that aren't given here. A pair of members is compared in the methods that have both. The methods disagree on it if two put it in opposite orders, each by more than any stated margin, and it's otherwise too close to tell if one is within that margin. Signs are counted likewise. A percentage is null where the mean size is within the margin. Agreement between methods doesn't show that they're right.", "quantities": [{"quantity": "the level above the valence band, in eV", "methods_and_checks": ["DFT, in supercells of 120 to 224 sites, with the screened hybrid HSE06, r²SCAN with 1/ε∞ of exact exchange (DD-r²SCAN), the middle-range hybrid HISS and plain r²SCAN. Each has its own band edges and its own curves, along the line between the two charges' minima. A small v is a vacancy. HSE06's levels passed their lab check, missing 55 measured ones, mostly in Si, Ge and GaN, by 0.13 eV on average (10% of the gap), while HISS's and r²SCAN's failed it. HSE06's differences within a host missed by 0.14 eV, nearly their own mean size, its only three in oxides were about 0.4 eV too shallow, and no gate oxide or silicon nitride was checked."], "members": [{"member": "(+1/0)", "note": "It's outside the gap in r²SCAN.", "HSE06": 0.35, "DD-r²SCAN": 0.64, "HISS": 0.73, "r²SCAN": -0.04}, {"member": "(0/-1)", "HSE06": 0.79, "DD-r²SCAN": 1.09, "HISS": 1.22, "r²SCAN": 0.35}], "agreement": {"margin": 0.03, "all methods": {"on_each_pair's_order": {"disagree": 0}}, "DD-r²SCAN against HSE06": {"on_each_member's_sign": {"agree": 2, "disagree": 0}, "on_each_pair's_order": {"disagree": 0}, "mean_difference": 0.295, "mean_absolute_difference_as_percent_of_the_mean_size": 51.8, "mean_absolute_difference_in_changes_between_members_as_percent_of_their_mean_size": 2.3}, "HISS against HSE06": {"on_each_member's_sign": {"agree": 2, "disagree": 0}, "on_each_pair's_order": {"disagree": 0}, "mean_difference": 0.405, "mean_absolute_difference_as_percent_of_the_mean_size": 71.1, "mean_absolute_difference_in_changes_between_members_as_percent_of_their_mean_size": 11.4}, "r²SCAN against HSE06": {"on_each_pair's_order": {"disagree": 0}, "mean_difference": -0.415, "mean_absolute_difference_as_percent_of_the_mean_size": 72.8, "mean_absolute_difference_in_changes_between_members_as_percent_of_their_mean_size": 11.4}}}, {"quantity": "the mean of the two charges' relaxation energies, in eV", "methods_and_checks": ["DFT, in supercells of 120 to 224 sites, with the screened hybrid HSE06, r²SCAN with 1/ε∞ of exact exchange (DD-r²SCAN), the middle-range hybrid HISS and plain r²SCAN. Each has its own band edges and its own curves, along the line between the two charges' minima. A small v is a vacancy. These missed their lab check: 20 in HSE06, mostly in GaN, were too large by 0.17 eV on average (53% of their mean), as an offset and not a factor, though changes within a host were good to 28%."], "members": [{"member": "(+1/0)", "note": "HSE06's, DD-r²SCAN's and r²SCAN's rest on an extended curve.", "HSE06": 0.63, "DD-r²SCAN": 0.69, "HISS": 0.8, "r²SCAN": 0.32}, {"member": "(0/-1)", "note": "HSE06's and r²SCAN's rest on an extended curve.", "HSE06": 0.65, "DD-r²SCAN": 0.7, "HISS": 0.81, "r²SCAN": 0.38}], "agreement": {"margin": 0.03, "all methods": {"on_each_member's_sign": {"agree": 2, "disagree": 0}, "on_each_pair's_order": {"agree": 0, "disagree": 0}}, "DD-r²SCAN against HSE06": {"on_each_member's_sign": {"agree": 2, "disagree": 0}, "on_each_pair's_order": {"agree": 0, "disagree": 0}, "mean_difference": 0.055, "mean_absolute_difference_as_percent_of_the_mean_size": 8.6, "mean_absolute_difference_in_changes_between_members_as_percent_of_their_mean_size": null}, "HISS against HSE06": {"on_each_member's_sign": {"agree": 2, "disagree": 0}, "on_each_pair's_order": {"agree": 0, "disagree": 0}, "mean_difference": 0.165, "mean_absolute_difference_as_percent_of_the_mean_size": 25.8, "mean_absolute_difference_in_changes_between_members_as_percent_of_their_mean_size": null}, "r²SCAN against HSE06": {"on_each_member's_sign": {"agree": 2, "disagree": 0}, "on_each_pair's_order": {"agree": 0, "disagree": 0}, "mean_difference": -0.29, "mean_absolute_difference_as_percent_of_the_mean_size": 45.3, "mean_absolute_difference_in_changes_between_members_as_percent_of_their_mean_size": null}}}, {"quantity": "the classical barrier to capturing an electron, in eV, where the level is in the gap and the curves give one under 2.5", "methods_and_checks": ["DFT, in supercells of 120 to 224 sites, with the screened hybrid HSE06, r²SCAN with 1/ε∞ of exact exchange (DD-r²SCAN), the middle-range hybrid HISS and plain r²SCAN. Each has its own band edges and its own curves, along the line between the two charges' minima. A small v is a vacancy. These missed their lab check: half of 16 in HSE06 were 0.12 to 2.3 eV where the measured activation energy is under 0.09, so a high one doesn't show that the real capture is slow."], "members": [{"member": "(+1/0)", "note": "HSE06's, DD-r²SCAN's and HISS's rest on an extended curve."}, {"member": "(0/-1)"}]}, {"quantity": "the classical barrier to capturing a hole, in eV, where the level is in the gap and the curves give one under 2.5", "methods_and_checks": ["DFT, in supercells of 120 to 224 sites, with the screened hybrid HSE06, r²SCAN with 1/ε∞ of exact exchange (DD-r²SCAN), the middle-range hybrid HISS and plain r²SCAN. Each has its own band edges and its own curves, along the line between the two charges' minima. A small v is a vacancy. These missed their lab check: half of 16 in HSE06 were 0.12 to 2.3 eV where the measured activation energy is under 0.09, so a high one doesn't show that the real capture is slow."], "members": [{"member": "(+1/0)", "note": "HSE06's and DD-r²SCAN's rest on an extended curve.", "HSE06": 0.02, "DD-r²SCAN": 0.0, "HISS": 0.0}, {"member": "(0/-1)", "note": "HSE06's, DD-r²SCAN's, HISS's and r²SCAN's rest on an extended curve.", "HSE06": 0.02, "DD-r²SCAN": 0.09, "HISS": 0.08, "r²SCAN": 0.0}], "agreement": {"margin": 0.03, "all methods": {"on_each_member's_sign": {"agree": 0, "disagree": 0, "too_close_to_tell": 2}, "on_each_pair's_order": {"agree": 0, "disagree": 0}}, "DD-r²SCAN against HSE06": {"on_each_member's_sign": {"agree": 0, "disagree": 0, "too_close_to_tell": 2}, "on_each_pair's_order": {"agree": 0, "disagree": 0}, "mean_difference": 0.025, "mean_absolute_difference_as_percent_of_the_mean_size": null, "mean_absolute_difference_in_changes_between_members_as_percent_of_their_mean_size": null}, "HISS against HSE06": {"on_each_member's_sign": {"agree": 0, "disagree": 0, "too_close_to_tell": 2}, "on_each_pair's_order": {"agree": 0, "disagree": 0}, "mean_difference": 0.02, "mean_absolute_difference_as_percent_of_the_mean_size": null, "mean_absolute_difference_in_changes_between_members_as_percent_of_their_mean_size": null}}}]}